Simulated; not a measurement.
{"formula": "Tm2H2BrCl3", "space_group": "P3m1", "property": "refractive index and optical absorption", "method": {"name": "r²SCAN+rVV10 by independent particles, moved to HSE06's gap, without excitons, local fields, phonons or spin–orbit coupling", "program": "our DFT code", "known_error": "We have no test with 4f electrons held in the core, and in our tests on 54 other crystals with direct gaps over 1.2 eV, it missed the refractive index measured below the gap by 3% on average."}, "notes": ["Local fields would lower the index and the absorption most for light polarised perpendicular to its layers. In our tests on four layered semiconductors, that index less the one within the layers was 0.2 to 0.6 too high, so a large birefringence may be half the real one, and a small one many times too small or of the wrong sign. The 4f electrons of Tm are held in the core, so every transition from or to them is missing, and the real crystal can absorb light below these onsets.", "The onsets rest on HSE06's gap, which is too narrow in such halides, and leave out excitons, which lower a real edge and so take back part of that error. In our tests on five, that gap lay from 1.5 eV under the measured edge of absorption to 0.3 above it.", "The remaining notes are on the crystal's structure and ground state.", "Tm is calculated as trivalent, with its 4f electrons held in the core, so their moment and levels are left out. Its PAW file is pslibrary's, regenerated with an added f projector that was set by agreement with VASP.", "Tm's empty 4f level may really lie below the conduction band, and narrow the gap.", "The gap in r²SCAN+rVV10 is usually too narrow, unless a real 4f level lies inside it."], "structure": {"cell": {"a": 3.668, "c": 13.185}, "sites": [["Tm", "1a", 0, 0, 0], ["Tm", "1a", 0, 0, 0.4877], ["H", "1b", "1/3", "2/3", 0.4878], ["H", "1c", "2/3", "1/3", 0.9985], ["Br", "1b", "1/3", "2/3", 0.8546], ["Cl", "1b", "1/3", "2/3", 0.1303], ["Cl", "1c", "2/3", "1/3", 0.3568], ["Cl", "1c", "2/3", "1/3", 0.6188]], "relaxed_in": "r²SCAN+rVV10", "starting_structure": "a calculated one from the Open Quantum Materials Database"}, "values": {"refractive_index_at_long_wavelengths": 1.99, "electronic_permittivity": 3.97, "refractive_index_at_589_nm": 2.04, "refractive_index_at_589_nm_by_polarisation": {"across c": 2.07, "along c": 1.97}, "birefringence_at_long_wavelengths": 0.094, "birefringence_at_589_nm": 0.107, "abbe_number": 32, "onset_of_direct_absorption_at_1_per_μm_eV": 5.32, "onset_above_band_gap_eV": 0.14, "onset_of_direct_absorption_at_10_per_μm_eV": 5.43, "direct_absorption_at_589_nm_per_μm": 0, "efficiency_of_an_ideal_solar_cell_0.5_μm_thick_by_direct_absorption_percent": 0.0}, "ground_state": {"method": "r²SCAN+rVV10", "program": "our DFT code", "energy_above_hull_meV_per_atom": 2, "magnetic_order_without_4f_moments": "none"}, "notes_on_the_results": {"notes": ["Every transition is moved up by 0.63 eV, which makes the least direct gap 5.19 eV, as in HSE06. That is also its band gap.", "The transition across r²SCAN+rVV10's least direct gap, at Γ, is forbidden or nearly so: its Kane energy 2|p|²/m is under 0.01 eV. The first transition at that point whose mean Kane energy is 1 eV or more lies 0.20 eV higher.", "Some polarisation reaches 1 per μm at 5.31 eV, and at 5.45 eV all of them do, a spread of 0.14 eV. By axis, it is first reached at 5.31 eV across c and 5.45 eV along c.", "Up to 12 eV, the mean ε₂, smoothed by 0.1 eV, has peaks of 6.5 at 7.7 eV and 7.3 at 9.2 eV."]}, "run_times": {"this_property": ["Our DFT code, HSE06 single point with band energies (8 atoms, 36 k-points, bands at 3 k-points): 13 s on 16 vCPUs (AMD EPYC).", "Our DFT code, r²SCAN+rVV10 single point with independent-particle optics (8 atoms, 144 k-points, 67 bands, k·p interpolation between the k-points): 47 s on 4 vCPUs (Intel Xeon).", "Our DFT code, r²SCAN+rVV10 single point with independent-particle optics (8 atoms, 144 k-points, 1 k-point for the optics, 29 empty bands): 31 s on 4 vCPUs (Intel Xeon).", "Together these used 8.7 vCPU-minutes."]}}